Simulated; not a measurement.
{"formula": "Mg6In12Sn", "space_group": "R-3m", "property": "Bader charges", "method": {"name": "r²SCAN, with Bader's analysis of the density", "program": "our DFT code", "known_error": "In our tests on over 100 crystals, our DFT code's and VASP's mean charges of an element differed by 0.01 e in the median, and by about 0.3 e at most, in perchlorates, where our DFT code's match a calculation with all the electrons."}, "notes": ["Sites are numbered by element in the order of the structure's list, and are given only where an element's atoms differ by 0.05 e or more.", "A Bader charge is not an oxidation state: in a salt it's usually smaller, and in an alloy it also counts how the atoms share the space.", "Our own script averages the atoms' charges, and gives any maximum of the density on a bond between two like atoms of a non-metal or metalloid to those atoms.", "Electrons between the atoms, as in an electride, count as an atom's unless the density has a maximum there.", "The values leave out spin–orbit coupling."], "structure": {"cell": {"a": 13.453, "c": 9.242}, "sites": [["Mg", "18h", 0.0893, 0.9107, 0.76], ["In", "18f", 0.2719, 0, 0], ["In", "18h", 0.1197, 0.8803, 0.4382], ["Sn", "3a", 0, 0, 0]], "relaxed_in": "r²SCAN", "starting_structure": "a calculated one from the Alexandria database"}, "values": {"mean_charges_e": {"Mg": 1.41, "In": -0.56, "Sn": -1.73}, "charges_of_unlike_sites_e": {"In1": -0.51, "In2": -0.61}, "mean_basin_volumes_Å3": {"Mg": 9.0, "In": 31.9, "Sn": 46.2}}, "ground_state": {"method": "r²SCAN", "program": "our DFT code", "energy_above_hull_meV_per_atom": 96, "magnetic_order": "none"}, "run_times": {"this_property": ["Our DFT code, r²SCAN single point with Bader charges (19 atoms, 6×6×6 k-mesh): 15 s on 16 vCPUs (AMD EPYC)."]}}